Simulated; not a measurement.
{"formula": "Mg3ZnO4", "space_group": "P-43m", "property": "band gap", "method": {"name": "HSE06, without phonons or spin–orbit coupling, but for the values that name the coupling", "program": "dft"}, "caution": "The crystal's structure or ground state is in some doubt; see the notes after the results.", "structure": {"cell": {"a": 4.557}, "sites": [["Mg", "3c", 0, 0.5, 0.5], ["Zn", "1a", 0, 0, 0], ["O", "4e", 0.2518, 0.2518, 0.2518]], "relaxed_in": "r²SCAN", "starting_structure": "a calculated one from the Alexandria database"}, "values": {"band_gap_eV": 4.45, "gap_type": "direct", "valence_top_at": "Γ", "conduction_bottom_at": "Γ", "least_direct_gap_eV": 4.45, "band_gap_with_spin_orbit_eV": 4.45}, "ground_state": {"method": "r²SCAN", "program": "dft", "energy_above_hull_meV_per_atom": 107, "band_gap_eV": 3.37, "magnetic_order": "none"}, "notes_on_the_results": {"notes": ["Spin–orbit coupling doesn't change the gap in r²SCAN on this structure, and so is taken not to change HSE06's.", "The remaining notes are on the crystal's structure and ground state.", "Another structure of this formula, one from the Materials Project in space group Pm-3m, lies 85 meV per atom below the crystal."], "on_the_method": {"known_error": "In our tests on crystals other than halides to which it gave 4 to 6 eV, HSE06 missed 14 measured band gaps by 0.4 eV on average, nearly always too narrow, and 28 edges of absorption by as much, either way."}}, "run_times": {"this_property": ["HSE06 single point with band energies (8 atoms, 54 k-points, bands at 3 k-points): 12 s on 16 vCPUs (AMD EPYC).", "r²SCAN+SOC single point with band energies (8 atoms, 5×5×5 k-mesh, with a search for the band edges over many further k-points): 8 s on 16 vCPUs (AMD EPYC).", "Together these used 5.3 vCPU-minutes.", "Of these, the runs added for a study of the band edges with spin–orbit coupling (methods run: r²SCAN+SOC) used 2.1 vCPU-minutes.", "A calculation may also rest on runs that weren't added for it."]}}